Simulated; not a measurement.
{"formula": "LaTaO4", "space_group": "Cmc2_1", "property": "refractive index and optical absorption", "method": {"name": "r²SCAN by independent particles, moved to HSE06's gap, without excitons, local fields, phonons or spin–orbit coupling", "program": "dft", "known_error": "In our tests on 54 crystals with direct gaps over 1.2 eV, it missed the refractive index measured below the gap by 3% on average, while Abbe numbers were about a quarter too high, and absorption near the edge was often only half the measured."}, "notes": ["r²SCAN misplaces the f levels of La, so the transitions from or to them are unreliable.", "The onsets share the error of HSE06's gap. In our tests on 35 oxides of early transition metals to which it gave over 4 eV, HSE06's gap was always wider than the measured one, mostly an edge of absorption, by 1.0 eV on average.", "The remaining notes are on the crystal's structure and ground state.", "In a wide-gap oxide of Ti, V, Nb, Ta, Mo or W, the gap in r²SCAN is typically 0 to 15% below the measured edge of absorption, by our tests."], "caution": "Some of these results are doubtful; see the notes after them.", "values": {"refractive_index_at_long_wavelengths": 2.09, "electronic_permittivity": 4.36, "refractive_index_at_589_nm": 2.13, "refractive_index_at_589_nm_by_polarisation": {"along a": 2.15, "along b": 2.12, "along c": 2.13}, "birefringence_at_long_wavelengths": 0.021, "birefringence_at_589_nm": 0.024, "abbe_number": 34, "onset_of_direct_absorption_at_1_per_μm_eV": 5.27, "onset_above_band_gap_eV": 0.33, "onset_of_direct_absorption_at_10_per_μm_eV": 5.57, "direct_absorption_at_589_nm_per_μm": 0, "efficiency_of_an_ideal_solar_cell_0.5_μm_thick_by_direct_absorption_percent": 0.0}, "measured": ["Measured on LaTaO4 (monoclinic P21/c): electronic permittivity 4.63 (ceramic, 300 K, infrared reflectivity fit)."], "structure": {"cell": {"a": 3.952, "b": 14.714, "c": 5.648}, "sites": [["La", "4a", 0, 0.1712, 0], ["Ta", "4a", 0, 0.4149, 0.047], ["O", "4a", 0, 0.0865, 0.5798], ["O", "4a", 0, 0.301, 0.2534], ["O", "4a", 0, 0.3368, 0.78], ["O", "4a", 0, 0.4693, 0.3898]], "relaxed_in": "r²SCAN", "starting_structure": "a measured one from the Crystallography Open Database"}, "ground_state": {"method": "r²SCAN", "program": "dft", "energy_above_hull_meV_per_atom": 0, "magnetic_order": "none"}, "notes_on_the_results": {"notes": ["Every transition is moved up by 1.06 eV, which makes the least direct gap 5.03 eV, as in HSE06. The band gap in HSE06 is 4.95 eV, and without phonons nothing is absorbed between the two.", "The transition across r²SCAN's least direct gap, at Γ, is forbidden or nearly so: its Kane energy 2|p|²/m is under 0.01 eV. The first transition at that point whose mean Kane energy is 1 eV or more lies 0.93 eV higher.", "Some polarisation reaches 1 per μm at 5.24 eV, and at 5.42 eV all of them do, a spread of 0.19 eV. By axis, it is first reached at 5.24 eV along a, 5.38 eV along b and 5.42 eV along c.", "Up to 12 eV, the mean ε₂, smoothed, has peaks of 7.0 at 7.1 eV and 5.3 at 10.9 eV.", "Spin–orbit coupling, which is left out, narrows the least direct gap by 0.06 eV, and may move the onsets by as much."]}, "run_times": {"this_property": ["HSE06 single point with band energies (12 atoms, 36 k-points, bands at 4 k-points): 56 s on 16 vCPUs (Intel Xeon).", "r²SCAN single point with independent-particle optics, 2 runs (12 atoms, 135 k-points): 17 s (1 k-point for the optics, 56 empty bands) and 2.8 min (70 empty bands) on 4 vCPUs (AMD EPYC).", "Together these used 27 vCPU-minutes."]}}